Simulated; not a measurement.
{"formula": "CuZnSnO4", "space_group": "Imma", "property": "band gap", "method": {"name": "HSE06, without phonons or spin–orbit coupling, but for the values that name the coupling", "program": "dft", "known_error": "In our tests on nine magnetic oxides of copper, HSE06's gap was always wider than the measured one, by 1.4 eV on average."}, "notes": ["Whether the gap is direct is judged in the zone of the magnetic cell, which is twice as large as the crystal's primitive cell and folds its bands.", "Excitations within a partly filled d shell can absorb light far below this gap.", "That is with the moments along c, and is only an estimate, since a magnet's band edges may be other states in the two methods.", "The remaining notes are on the crystal's structure and ground state.", "r²SCAN can choose the wrong magnetic order, or give one to a crystal that really has none."], "structure": {"cell": {"a": 5.798, "b": 6.123, "c": 9.111}, "sites": [["Cu", "4c", 0.25, 0.25, 0.25], ["Zn", "4e", 0, 0.25, 0.653], ["Sn", "4a", 0, 0, 0], ["O", "8h", 0, 0.0292, 0.2283], ["O", "8i", 0.2371, 0.25, 0.9851]], "relaxed_in": "r²SCAN", "starting_structure": "a calculated one from the Alexandria database"}, "values": {"band_gap_eV": 2.95, "gap_type": "direct", "least_direct_gap_eV": 2.95, "band_gap_with_spin_orbit_eV": 2.95, "sizes_of_the_largest_moments_within_atomic_spheres_μB": {"Cu": 0.75, "O": 0.12}}, "ground_state": {"method": "r²SCAN", "program": "dft", "energy_above_hull_meV_per_atom": 40, "band_gap_eV": 1.29, "band_gap_with_spin_orbit_eV": 1.29, "magnetic_order": "antiferromagnetic"}, "notes_on_the_results": {"notes": ["Spin–orbit coupling doesn't change the gap in r²SCAN on this structure, and so is taken not to change HSE06's."]}, "run_times": {"this_property": ["HSE06 single point with band energies (28 atoms, 30 k-points, bands at 5 k-points, spin-polarised): 2.7 min on 16 vCPUs (AMD EPYC)."]}}